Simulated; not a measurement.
{"formula": "LaMg2NbN4", "space_group": "Pmn2_1", "property": "point defect", "of": {"defect": "O on N's site", "site": ["N", "4b", 0.2162, 0.6608, 0.6055]}, "method": {"name": "HSE06 supercell at one k-point, with the atoms held where r²SCAN left them after a search in PBEsol, and corrected for its size", "program": "VASP 6.6.1, with our DFT code for the band gap and the permittivities, and pydefect 0.10.1 for the correction"}, "notes": ["Only the nearest neighbours are listed, so longer bonds may be left out.", "The remaining notes are on the crystal's structure and ground state.", "The gap in r²SCAN is typically 20 to 30% too narrow, by our tests."], "caution": "Some of these results are doubtful; see the notes after them.", "values": {"host_band_gap_eV": 3.5, "stable_charges": null, "transition_levels": [{"charges": "+1/0", "above_valence_band_eV": null, "below_conduction_band_eV": null}, {"charges": "0/-1", "above_valence_band_eV": null, "below_conduction_band_eV": null}]}, "structure": {"cell": {"a": 7.4, "b": 5.938, "c": 5.465}, "sites": [["La", "2a", 0, 0.1776, 0], ["Mg", "4b", 0.2493, 0.3316, 0.4846], ["Nb", "2a", 0, 0.8056, 0.4797], ["N", "2a", 0, 0.1352, 0.5322], ["N", "2a", 0, 0.786, 0.1245], ["N", "4b", 0.2162, 0.6608, 0.6055]], "relaxed_in": "r²SCAN", "starting_structure": "a calculated one from the Alexandria database"}, "ground_state": {"method": "r²SCAN", "program": "our DFT code", "energy_above_hull_meV_per_atom": 10, "magnetic_order": "none"}, "notes_on_the_results": {"notes": ["Charges from +1 to −1 were calculated, in a supercell of 64 atoms whose images lie 10.9 Å apart. There, at one mean-value k-point, away from Γ, VASP relaxed 13 defect structures with PBEsol, and then, with r²SCAN, the best at each charge that the defect held. A relaxation stops, often at its first step in the second functional, once it is predicted to gain under 4 meV more in the first or 8 meV in the second, and that gain is counted. One that runs out of steps may have up to 50 meV left. The size correction (after Kumagai and Oba) uses a static permittivity of 11.6 to 15.5 by axis. Of three sites it is on the one that is lowest at a charge of +1, by 0.21 and 0.33 eV in PBEsol. Its other charges were started only there, and on another site its levels may differ.", "VASP then ran HSE06 on four of the defect's structures and on the perfect cell, with the atoms held. Those are the states that were stable in r²SCAN or might become so, and the hybrid hasn't tested any other charge. The valence-band top is the perfect cell's highest level, moved by r²SCAN's step from its k-point to the true top, and the gap of 3.5 eV is HSE06's by our DFT code.", "As the Fermi level rises through the gap, the defect's charge seems to go from +1 to 0, then −1. (+1/0) isn't settled: at a charge of 0, the study in r²SCAN, with self-interaction taken out, traps its electron, and the hybrid binds it less than that study does, and by under 0.6 eV if at all, on a structure from that study. Whatever that state's energy, the charges +1 and −1 cross 3.33 eV above the valence-band top and 0.18 eV below the conduction-band bottom, so the donor level is at least that deep. (0/−1) isn't settled: at a charge of 0, the study in r²SCAN, with self-interaction taken out, traps its electron, and the hybrid binds it less than that study does, and by under 0.6 eV if at all, on a structure from that study. The charge of −1 may not be stable at all, since the state at a charge of 0 may lie lower.", "Counting from the valence-band top, the study from r²SCAN's energies, in the same gap, has (+1/0) at 2.97 eV. That study's energy at a charge of 0 isn't plain r²SCAN's, whose self-interaction tends to spread a carrier. The trapped electron's energy is taken from its orbital, as calculated in the same structure without that carrier.", "At a charge of +1, it has 1 Nb at 2.02 Å, 2 Mg at 2.06 Å and 1 La at 2.43 Å, where N had 1 Nb at 1.94 Å, 2 Mg at 2.08 Å and 1 La at 2.38 Å. At a charge of −1, it has 2 Mg at 1.98 Å, 1 Nb at 2.25 Å and 1 La at 2.42 Å, where N had 1 Nb at 1.94 Å, 2 Mg at 2.08 Å and 1 La at 2.38 Å, and lies 0.3 Å off the site.", "With self-interaction taken out, the study in r²SCAN traps an electron 0.53 eV from the conduction-band bottom, at a charge of 0. Methods can differ by half an eV or more on such a carrier, even on one structure.", "Much of the conduction-band bottom lies on La, whose 4f levels r²SCAN misplaces, so the defect's levels are less sure than usual.", "These further numbers aren't settled. A state at a charge of 0 isn't counted, since a carrier is bound less than in r²SCAN with its self-interaction taken out. If it is counted, then by HSE06's own states, at +1, 0 and −1, (+1/0) lies 0.26 eV below the conduction-band bottom, and (0/−1) lies 0.09 eV below the conduction-band bottom.", "No starting structure put a second electron into the first one's distortion, so a state with two may lie lower than any here, which would deepen its level or add one.", "HSE06 often makes so wide a gap too narrow, by a few tenths of an eV or, in the widest, by over 2 eV, so levels may lie further from one edge or both than is given, and one just inside the true gap may be missed."], "on_the_method": {"known_error": "Twenty donors' levels were 0.13 eV from measured ones on average, but the eight deeper than 0.1 eV were 0.3 off and the worst 1.2."}}, "run_times": {"this_property": ["Our DFT code, r²SCAN single point (16 atoms, 36 k-points): 10 s on 4 vCPUs (AMD EPYC).", "Our DFT code, HSE06 single point with band energies (16 atoms, 54 k-points, bands at 2 k-points): 1.7 min on 16 vCPUs (Intel Xeon).", "Our DFT code, r²SCAN single point with band energies (16 atoms, 72 k-points, bands at 4 k-points): 28 s on 4 vCPUs (Intel Xeon).", "Our DFT code, r²SCAN DFPT Γ-point phonons, permittivity and Born charges with their ground state (16 atoms, 36 k-points, further k-points of its own for the field's response): 41 s on 16 vCPUs (Intel Xeon).", "pydefect, finite-size charge corrections, 18 runs: 2 to 4 s each on 4 vCPUs, summing to 52 s.", "Its runs, timed or not, include those on the perfect crystal, and the semilocal search for the defect's structures."]}}